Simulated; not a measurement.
{"formula": "Ba4AsPO", "space_group": "Cmcm", "property": "Bader charges", "method": {"name": "r²SCAN+rVV10, with Bader's analysis of the density", "program": "our DFT code", "known_error": "In our tests on over 100 crystals, our DFT code's and VASP's mean charges of an element differed by 0.01 e in the median, and by about 0.3 e at most, in perchlorates, where our DFT code's match a calculation with all the electrons."}, "notes": ["A Bader charge is not an oxidation state: in a salt it's usually smaller, and in an alloy it also counts how the atoms share the space.", "Our own script averages the atoms' charges, and gives any maximum of the density on a bond between two like atoms of a non-metal or metalloid to those atoms."], "caution": "The crystal's structure or ground state is in some doubt; see the notes after the results.", "structure": {"cell": {"a": 7.232, "b": 17.072, "c": 7.236}, "sites": [["Ba", "4c", 0, 0.0708, 0.25], ["Ba", "4c", 0, 0.4232, 0.25], ["Ba", "8d", 0.25, 0.25, 0], ["As", "4c", 0, 0.6135, 0.25], ["P", "4c", 0, 0.8847, 0.25], ["O", "4c", 0, 0.2551, 0.25]], "relaxed_in": "r²SCAN+rVV10", "starting_structure": "a calculated one from the Alexandria database"}, "values": {"mean_charges_e": {"Ba": 1.34, "As": -1.92, "P": -1.95, "O": -1.48}, "mean_basin_volumes_Å3": {"Ba": 28.5, "As": 48.0, "P": 46.0, "O": 15.5}}, "ground_state": {"method": "r²SCAN+rVV10", "program": "our DFT code", "energy_above_hull_meV_per_atom": 8, "magnetic_order": "none"}, "notes_on_the_results": {"notes": ["The remaining notes are on the crystal's structure and ground state.", "At its size, the gap in r²SCAN+rVV10 is typically 20 to 40% too narrow, by our tests, and can be under half the real one."]}, "run_times": {"this_property": ["Our DFT code, r²SCAN+rVV10 single point with Bader charges (14 atoms, 90 k-points): 41 s on 4 vCPUs (AMD EPYC)."]}}